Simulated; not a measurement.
{"formula": "CaVMoO6", "space_group": "Cc", "property": "band gap and magnetic moments under pressure", "method": {"name": "r²SCAN+U (U = 1 eV on V and 2.7 eV on Mo), from cells of slightly less and more volume with the shape and atoms relaxed, at 0 K", "program": "dft", "known_error": "In our tests of r²SCAN on nine mostly stiff crystals without moments, the gap's dE/d ln V was on average 1.0 eV from the measured one and its dE/dP 7 meV per GPa, though a soft crystal's error per GPa can be many times that, and those tests say nothing of a magnet's slopes."}, "notes": ["The remaining notes are on the crystal's structure and ground state.", "r²SCAN+U can choose the wrong magnetic order, or give one to a crystal that really has none.", "A U can give moments to a compound with one d electron that really has none, as it does the metal SrVO₃, and VO₂, whose ions really pair.", "With a U, an order of the d orbitals can distort a crystal far more than it really does."], "caution": "Some of these results are doubtful; see the notes after them.", "values": {"gap_slope_with_pressure_meV_per_GPa": -10.9, "gap_slope_with_log_volume_eV": 1.06, "least_direct_gap_slope_with_log_volume_eV": 0.76, "log_moment_slope_with_log_volume": 0.19, "hydrostatic_bulk_modulus_GPa": 97.1}, "structure": {"cell": {"a": 5.178, "b": 8.673, "c": 10.041, "beta": 91.82}, "sites": [["Ca", "4a", 0, 0.0003, 0], ["V", "4a", 0.0019, 0.329, 0.7787], ["Mo", "4a", 0.0148, 0.3305, 0.2357], ["O", "4a", 0.1198, 0.4881, 0.3655], ["O", "4a", 0.1818, 0.1897, 0.8616], ["O", "4a", 0.1871, 0.1842, 0.3637], ["O", "4a", 0.3123, 0.3148, 0.1465], ["O", "4a", 0.3205, 0.3223, 0.657], ["O", "4a", 0.3666, 0.0025, 0.6521]], "relaxed_in": "r²SCAN+U (U = 1 eV on V and 2.7 eV on Mo)", "starting_structure": "a calculated one from the Alexandria database"}, "ground_state": {"method": "r²SCAN+U", "program": "dft", "energy_above_hull_meV_per_atom": 93, "band_gap_eV": 1.23, "magnetic_order": "ferromagnetic", "kind_of_order_is_decided_in_this_method": false}, "notes_on_the_results": {"notes": ["With 2% less and more volume (steps of 0.02 in ln V), and the shape and atoms relaxed, in the same magnetic order, the pressure changes by +2.04 and −1.85 GPa, which is a bulk modulus of 97.1 GPa. Each 1% of volume changes a by 0.19%, b by 0.17% and c by 0.64%, and the angles too.", "The r²SCAN+U gap changes by −22 meV when squeezed and by +21 meV when stretched, so dE/d ln V is 1.06 eV and dE/dP is −10.9 meV per GPa.", "The least direct gap changes by −16 meV when squeezed and by +15 meV when stretched, so its dE/d ln V is 0.76 eV and its dE/dP is −7.8 meV per GPa.", "The integral of the spin density's size, which is 0.14 μB per atom, changes by −0.39% when squeezed and by +0.38% when stretched, so d ln m/d ln V is 0.19. The net moment doesn't change.", "A slope of under 1 eV in the volume is within the method's error, so even its sign is unsure.", "The remaining notes are on the crystal's structure and ground state.", "The crystal's relaxation began in space group P-31c with 18 atoms in the primitive cell, and didn't keep that symmetry.", "The magnetic order is undecided, since the lowest states are too close to rank with confidence."]}, "run_times": {"this_property": ["r²SCAN+U relaxation in a fixed cell, 7 runs (18 atoms, 192 k-points, spin-polarised): from 54 s (4 steps) to 1.9 min (6 steps) on 16 vCPUs (AMD EPYC), summing to 9.7 min.", "r²SCAN+U single point with band energies, 3 runs (18 atoms, 192 k-points, bands at 58 k-points, spin-polarised): 35 to 39 s each on 16 vCPUs (AMD EPYC), summing to 1.9 min.", "Together these used 3.1 vCPU-hours."]}}